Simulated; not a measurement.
{"formula": "RhAu2Bi4", "space_group": "C2/m", "property": "Bader charges", "method": {"name": "r²SCAN+rVV10, with Bader's analysis of the density", "program": "our DFT code", "known_error": "In our tests on over 100 crystals, our DFT code's and VASP's mean charges of an element differed by 0.01 e in the median, and by about 0.3 e at most, in perchlorates, where our DFT code's match a calculation with all the electrons."}, "notes": ["Sites are numbered by element in the order of the structure's list, and are given only where an element's atoms differ by 0.05 e or more.", "A Bader charge is not an oxidation state: in a salt it's usually smaller, and in an alloy it also counts how the atoms share the space.", "Our own script averages the atoms' charges, and gives any maximum of the density on a bond between two like atoms of a non-metal or metalloid to those atoms.", "Electrons between the atoms, as in an electride, count as an atom's unless the density has a maximum there.", "The values leave out spin–orbit coupling."], "structure": {"cell": {"a": 10.424, "b": 8.81, "c": 9.072, "beta": 123.94}, "sites": [["Rh", "4i", 0.3167, 0, 0.5514], ["Au", "2a", 0, 0, 0], ["Au", "2c", 0, 0, 0.5], ["Au", "4e", 0.25, 0.25, 0], ["Bi", "4i", 0.2971, 0, 0.8406], ["Bi", "4i", 0.3594, 0, 0.2782], ["Bi", "8j", 0.0796, 0.2035, 0.3079]], "relaxed_in": "r²SCAN+rVV10", "starting_structure": "a calculated one from the Alexandria database"}, "values": {"mean_charges_e": {"Rh": -0.6, "Au": -0.55, "Bi": 0.42}, "charges_of_unlike_sites_e": {"Au1": -0.43, "Au2": -0.65, "Au3": -0.56, "Bi1": 0.38, "Bi2": 0.45, "Bi3": 0.43}, "mean_basin_volumes_Å3": {"Rh": 19.6, "Au": 24.7, "Bi": 25.9}}, "ground_state": {"method": "r²SCAN+rVV10", "program": "our DFT code", "energy_above_hull_meV_per_atom": 83, "magnetic_order": "none"}, "run_times": {"this_property": ["Our DFT code, r²SCAN+rVV10 single point with Bader charges (14 atoms, 288 k-points): 53 s on 16 vCPUs (Intel Xeon)."]}}